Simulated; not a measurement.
{"formula": "Ni5InTe", "space_group": "P4/mmm", "property": "orbital make-up of the electronic states", "method": {"name": "r²SCAN, with Löwdin's projections of the states", "program": "our DFT code", "known_error": "In our tests on 61 crystals, our DFT code and VASP agreed within 0.05 eV on a centre and 1 point on a share nine times in ten, but another choice of orbitals often changes a share by 10 to 60% of itself, and typically moves a centre by 0.1 eV, or by 0.3 for an early metal's d and 0.7 for a metal's p."}, "notes": ["Our DFT code projects the states on free atoms' orbitals, made orthogonal by Löwdin's method, and our own script averages over energy, so counts and shares are approximate.", "A shell's centre is the mean energy of the middle 80% of its filled states, over all its element's atoms, and its marks are the means around their 10% and 90% points. Its count includes its share of the bonds, so a formally empty shell has one too.", "Energies are from the Fermi level, and states are counted down to −12 eV, or −17 for In 5s, In 5p, Te 5s and Te 5p. A shell may have gaps between its marks, so its centre is a mean and needn't be a level. Weight in a distant band can pull a mark far out, and the centre too.", "Densities of states are of both spins, and are converged to about 5%, except beside narrow peaks and in dips. Those at the Fermi level are averaged over about 0.1 eV, so beside a steep edge they take in its tail.", "The rest of the states lies in shells that aren't named, such as most elements' outer s, or in no orbital, as between the atoms. Most metals' empty p shells aren't projected on, so their neighbours' counts and shares take in part of that weight.", "These states are calculated without spin–orbit coupling, which would split In 5p and Te 5p."], "structure": {"cell": {"a": 3.731, "c": 7.025}, "sites": [["Ni", "1a", 0, 0, 0], ["Ni", "4i", 0, 0.5, 0.2592], ["In", "1c", 0.5, 0.5, 0], ["Te", "1b", 0, 0, 0.5]], "relaxed_in": "r²SCAN", "starting_structure": "a calculated one from the Alexandria database"}, "values": {"filled_shells": {"Ni 3d": {"electrons_per_atom": 8.9, "centre_eV": -1.89, "lower_mark_eV": -3.4, "upper_mark_eV": -0.8}, "In 5s": {"electrons_per_atom": 1.3, "centre_eV": -7.1, "lower_mark_eV": -9.1, "upper_mark_eV": -3.1}, "In 5p": {"electrons_per_atom": 2.6, "centre_eV": -4.05, "lower_mark_eV": -7.2, "upper_mark_eV": -1.7}, "Te 5s": {"electrons_per_atom": 1.7, "centre_eV": -13.36, "lower_mark_eV": -14.1, "upper_mark_eV": -8.6}, "Te 5p": {"electrons_per_atom": 4.3, "centre_eV": -5.45, "lower_mark_eV": -7.1, "upper_mark_eV": -2.2}}, "states_at_the_fermi_level_per_eV_per_atom": 0.59, "mean_states_per_eV_per_atom_in_ranges_from_the_fermi_level": {"−1.5 to 0 eV": 1.81, "−0.3 to 0 eV": 0.4, "0 to 0.3 eV": 0.73, "0 to 1.5 eV": 0.5}, "shares_at_the_fermi_level_percent": {"Ni 3d": 74, "Te 5p": 8, "In 5p": 7, "Te 5s": 1, "the rest": 9}, "states_at_the_fermi_level_per_eV_per_atom_of_its_element": {"Ni 3d": 0.62, "In 5s": 0.02, "In 5p": 0.3, "Te 5s": 0.056, "Te 5p": 0.31}}, "ground_state": {"method": "r²SCAN", "program": "our DFT code", "energy_above_hull_meV_per_atom": 113, "magnetic_order": "none"}, "notes_on_the_results": {"notes": ["Within 1.5 eV of the Fermi level the density of states, per eV and atom and averaged over about 0.1 eV, is highest (3.83) at −1.25 eV. It stays above half of that from −2.12 to −0.88 eV, which reaches beyond those 1.5 eV. Within 1.5 eV of the Fermi level it is lowest (0.18) at the upper end of that range."]}, "run_times": {"this_property": ["Our DFT code, r²SCAN single point with density of states (7 atoms, 500 k-points, 3,240-point k-mesh for the density of states): 37 s on 4 vCPUs (AMD EPYC)."]}}